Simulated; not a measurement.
{"property": "capture of carriers at a defect's level", "host": "β-Ga₂O₃", "formula": "Ga2O3", "space_group": "C2/m", "defect": "a vacancy of Ga next to an interstitial H", "symbol": "v_Ga–H_i", "level": "(-1/-2)", "lies_on": "site 1 of Ga's 2 kinds (4 O at a mean 1.84 Å in the crystal)", "method": "Every value is calculated by DFT, and not measured, in our plane-wave PAW DFT code. Each is under its method's name: the screened hybrid HSE06; DD-r²SCAN, which is r²SCAN with a share of 1/ε∞ = 0.265 of unscreened exact exchange; the middle-range hybrid HISS; or plain r²SCAN, whose gap is too narrow. The cell has 170 sites, on r²SCAN's lattice, with one mean-value k-point and smooth cutoffs centred on 510 eV (HSE06 and HISS) and 540 eV (DD-r²SCAN and r²SCAN). Each charge's start came from a search of many sites, shapes and spins in r²SCAN and HSE06, on an earlier build. HSE06 relaxed those starts. To find two states that a downhill path joins, one charge's structure is then given the other charge and relaxed. Each method relaxed both states at those spins, and followed each along the line through the minima, with closed shells kept unpolarised. Lower electronic states were searched for at both minima's structures, and not at the other points. The points take a looser SCF tolerance than the default, which moved a test's energy by under 0.2 meV. Where the carrier leaves its orbital on the defect, the difference of the two curves is extended as a straight line. Levels have Kumagai and Oba's correction (Phys. Rev. B 89, 195205), and count from that method's own band edges. The ions beyond the cell are added, as a second vibration that a point charge displaces, to the relaxation energies, Huang–Rhys factors, light, barriers and cross-sections. Cross-sections follow Alkauskas, Yan and Van de Walle (Phys. Rev. B 90, 075202), on each method's anharmonic curves. All take HSE06's electron–phonon coupling with the bands within 26 meV of the edge, uncorrected for the cell's charge, and a point charge's Sommerfeld factor at HSE06's harmonic mean mass. That analysis is by our own code. There is no spin–orbit coupling, dispersion term, vibrational entropy or narrowing of the gap by vibrations.", "lab_check": {"result": "This kind missed most of the marks that were set before it was compared with measurements. Only its levels passed. The figures are HSE06's, mostly for Si, Ge and GaN, and no gate oxide or silicon nitride was checked.", "levels": "Passed in HSE06 and DD-r²SCAN, and missed in the other two. 55 of 57 were found, and missed by 0.13 eV on average (10% of the gap), and by up to 0.67. DD-r²SCAN's missed by 0.13, HISS's by 0.18 and r²SCAN's by 0.28. Differences within a host missed by 0.14 eV, which is 90% of their mean size, though those over 0.2 eV had the right sign in 93% of pairs. The only three in oxides (Ga₂O₃ and ZnO) were all about 0.4 eV too shallow (34 to 71% of their depth). HSE06's gaps of GaN and AlN are 8% too narrow, and the other hybrids' 5 to 16% too wide. Oxides' gaps may be further off.", "relaxation_energies": "Missed. 20 were too large by 0.17 eV on average (53% of the measured mean), as an offset and not a factor, and the other hybrids' were larger still. In GaN about 0.07 eV of that comes from how the measured ones are defined. Changes within a host were good to 28%, and those over 0.1 eV had the right sign in 96% of pairs. Ten phonon energies were 37% too low, largely as they leave out the ions beyond the cell.", "light": "Missed. All 16 energies were too low, by 0.45 eV on average (17%; DD-r²SCAN's missed by 12% and HISS's by 11%) and by up to 1.3 in ZnO, though changes over 0.2 eV within a host all had the right sign. Ten widths in GaN were within 11% on average, but their order was unreliable.", "cross_sections": "Missed badly. 30 of 44 got a value. The 16 that release under three times their relaxation energy were off by a median factor of 10, and by up to 10⁵. The other 14 were off by a median factor of about 6,000, and by up to 10¹⁰ or more, nearly all too low, as were all 7 at attractive centres.", "barriers": "Missed. The cross-sections' own had a value for only 11, which missed by 0.02 eV on average, or as much as their size. Of the 16 classical barriers on the curves, 8 were under 0.1 eV, and the rest were 0.12 to 2.3 eV. So a high barrier or a small cross-section here doesn't show that the real capture is slow."}, "known_error": "A random sample, of 69 levels of 25 defects, was repeated in HSE06 in a cell about twice as large, at one k-point. In gaps over 2 eV the levels moved by 0.3% of the gap on average, the relaxation energies by 1.5% of their mean and the barriers by 5% of theirs. In narrower gaps those were 1.3%, 7% and 27%, the last mostly in a few cases. Cross-sections typically moved under twofold, but at worst by over 10⁵ (in Ge). By the later, fuller set of those repeats, about one in nine distances between the minima, and one in seven Huang–Rhys factors, moved by 10% or more. Searching 26 crossings in all coordinates changed their barriers by about 20% of their mean, and lowered 5 by over 0.1 eV. In a small cell, VASP's HSE06 repeated 172 sums of the two relaxation energies to 0.3% of their mean in the wider gaps, and to 0.5% in the narrower. In one more it ended in another electronic state, and was 55% higher. A barrier that rests on an extended curve is rough. Searching 61 defects again, with three times the random moves, found a lower state at 7 of their 183 stable charges (4%).", "definitions": "Q is the mass-weighted distance along the straight line from the higher charge's minimum (x = 0) to the lower's (x = 1). A charge's relaxation energy is its energy at the other's structure above its own minimum. Its phonon energy is from the cell's curvature along Q about that minimum, and its Huang–Rhys factor counts the phonons in its relaxation. A barrier on the curves is the least classical energy at which the two states meet, with the carrier at its band's edge. Tunnelling or a crossing off the line can make a real activation energy far lower, and a repulsive centre's field adds to it. Marcus's is (released − λ)²/4λ, for the mean relaxation energy λ, where the two are within twofold. A capture is inverted if it releases more than the final charge's relaxation energy. Light's energies are vertical ones, between the level and that band's edge. They're given where they lie in the gap and both charges keep the carrier on the defect, and don't show that it glows. A width is at half height, for a Gaussian. It takes one vibration along the line for all those in the cell, and so is narrower than they would give wherever soft and stiff ones both take part. A cross-section is for direct capture by many phonons alone, into one final structure, and is the coefficient over √(3kT/m), with the density-of-states mass. It leaves out capture through excited or hydrogen-like states, other vibrations, Auger capture and light, so a real one can be far larger. The carrier is taken to be in its band, though many oxides trap holes by themselves. A host's atom between the sites, with an empty site beside it, has sometimes just swung aside by about 1 Å, with its bonds whole. A small v is a vacancy.", "notes_with_values_in_HSE06_unless_they_name_another_method": ["In this host HSE06 traps a hole with no defect, about 0.24 eV from its band's edge. So a defect binds one only by as much as its level is deeper than that.", "Some of these results are doubtful; see the notes after them."], "band_gap_eV": {"HSE06": 4.21, "DD-r²SCAN": 5.54, "HISS": 5.39, "r²SCAN": 3.02}, "level_above_valence_band_eV": {"HSE06": 2.22, "DD-r²SCAN": 3.08, "HISS": 2.91, "r²SCAN": 1.37}, "distance_between_the_minima_u½Å": {"HSE06": 2.44, "DD-r²SCAN": 2.45, "HISS": 2.52, "r²SCAN": 2.31}, "longest_move_of_an_atom_Å": {"HSE06": 0.17, "DD-r²SCAN": 0.18, "HISS": 0.18, "r²SCAN": 0.16}, "part_of_each_relaxation_energy_from_ions_beyond_the_cell_eV": 0.3, "states": [{"charge": -1, "net_spin_μB": 1, "structure_in_HSE06": "One Ga lies between the sites, with 6 O at 1.95 to 2.05 Å. One H lies between the sites, with 1 O at 0.97 Å. A 4-fold site of Ga is empty, 1.86 Å from the Ga and 0.99 Å from the H. A 4-fold site of Ga is empty, 1.75 Å from the Ga and 4.53 Å from the H. The two empty sites are 3.61 Å apart. Those two atoms are 2.80 Å apart.", "relaxation_energy_eV": {"HSE06": 1.23, "DD-r²SCAN": 1.34, "HISS": 1.4, "r²SCAN": 0.9}, "phonon_energy_meV": {"HSE06": 36, "DD-r²SCAN": 37, "HISS": 37, "r²SCAN": 34}, "Huang_Rhys_factor": {"HSE06": 30.0, "DD-r²SCAN": 32.0, "HISS": 33.0, "r²SCAN": 21.0}}, {"charge": -2, "net_spin_μB": 0, "structure_in_HSE06": "One Ga lies between the sites, with 6 O at 1.93 to 2.07 Å. One H lies between the sites, with 1 O at 0.97 Å. A 4-fold site of Ga is empty, 1.87 Å from the Ga and 1.00 Å from the H. A 4-fold site of Ga is empty, 1.74 Å from the Ga and 4.53 Å from the H. The two empty sites are 3.61 Å apart. Those two atoms are 2.81 Å apart.", "relaxation_energy_eV": {"HSE06": 1.31, "DD-r²SCAN": 1.38, "HISS": 1.43, "r²SCAN": 1.16}, "phonon_energy_meV": {"HSE06": 40, "DD-r²SCAN": 41, "HISS": 41, "r²SCAN": 39}, "Huang_Rhys_factor": {"HSE06": 29.0, "DD-r²SCAN": 30.0, "HISS": 31.0, "r²SCAN": 26.0}}], "electron_capture": {"reaction": "v_Ga–H_i(-1) + e⁻ → v_Ga–H_i(-2)", "centre": "repulsive", "energy_released_eV": {"HSE06": 1.98, "DD-r²SCAN": 2.46, "HISS": 2.48, "r²SCAN": 1.65}, "barrier_on_the_curves_eV": {"HSE06": 0.09, "r²SCAN": 0.05}, "Marcus's_barrier_eV": {"HSE06": 0.1, "DD-r²SCAN": 0.23, "HISS": 0.2, "r²SCAN": 0.09}, "emitted_light_eV": {"HSE06": 0.68, "DD-r²SCAN": 1.09, "HISS": 1.05, "r²SCAN": 0.49}, "its_width_at_0_K_eV": {"DD-r²SCAN": 0.59, "HISS": 0.6}, "absorbed_light_that_frees_the_carrier_eV": {"HSE06": 3.22, "DD-r²SCAN": 3.8, "HISS": 3.88, "r²SCAN": 2.55}, "direct_multiphonon_cross_section_at_300_K_cm²": {"HSE06": 1.9e-18, "DD-r²SCAN": 7.4e-20, "HISS": 1.2e-19, "r²SCAN": 4.9e-18}, "its_range_among_the_hybrids_in_decades": 1.4, "in_HSE06": {"coupling_eV_per_u½Å": 0.0098, "coupling_taken_at": "v_Ga–H_i(-2)", "Sommerfeld_factor_at_300_K": 0.029, "coefficient_at_300_K_cm³_per_s": 4.2e-11, "cross_section_cm²": {"150 K": 3.9e-19, "450 K": 4.5e-18}, "its_activation_energy_near_300_K_eV": 0.06}}, "hole_capture": {"reaction": "v_Ga–H_i(-2) + h⁺ → v_Ga–H_i(-1)", "centre": "attractive", "energy_released_eV": {"HSE06": 2.22, "DD-r²SCAN": 3.08, "HISS": 2.91, "r²SCAN": 1.37}, "barrier_rests_on_an_extended_curve_in": "HSE06, DD-r²SCAN, HISS and r²SCAN", "Marcus's_barrier_eV": {"HSE06": 0.18, "DD-r²SCAN": 0.54, "HISS": 0.4, "r²SCAN": 0.03}, "emitted_light_eV": {"HSE06": 0.99, "DD-r²SCAN": 1.74, "HISS": 1.51, "r²SCAN": 0.47}, "its_width_at_0_K_eV": {"HSE06": 0.55, "DD-r²SCAN": 0.59, "HISS": 0.6}, "absorbed_light_that_frees_the_carrier_eV": {"HSE06": 3.53, "DD-r²SCAN": 4.45, "HISS": 4.34, "r²SCAN": 2.53}, "doubts_on_the_cross_section": "An attractive centre often captures much faster through its hydrogen-like states. A value over 1.1e-14 cm² passes what s-wave scattering allows at 300 K, so it only shows that the capture is very fast.", "direct_multiphonon_cross_section_at_300_K_cm²": {"HSE06": 9.2e-16, "DD-r²SCAN": 1.4e-19, "HISS": 6e-18, "r²SCAN": 3e-14}, "its_range_among_the_hybrids_in_decades": 3.8, "in_HSE06": {"coupling_eV_per_u½Å": 0.013, "coupling_taken_at": "v_Ga–H_i(-1)", "Sommerfeld_factor_at_300_K": 56.0, "coefficient_at_300_K_cm³_per_s": 5.5e-09, "cross_section_cm²": {"150 K": 6.7e-16, "450 K": 1.7e-15}, "its_activation_energy_near_300_K_eV": 0.03}}, "agreement_between_methods": {"the_level_lies": {"in the gap's upper half": "HSE06, DD-r²SCAN and HISS", "in the gap's lower half": "r²SCAN"}, "the_lower_barrier_on_the_curves_is": {"the electron's": "HSE06, DD-r²SCAN, HISS and r²SCAN"}, "the_electron's_capture_is": {"inverted": "HSE06, DD-r²SCAN, HISS and r²SCAN"}, "the_hole's_capture_is": {"inverted": "HSE06, DD-r²SCAN, HISS and r²SCAN"}, "range_of_λ_among_the_hybrids_as_percent_of_its_mean": 11}, "atoms_in_HSE06": {"orbital_that_takes_the_carrier": "By Löwdin's projections at x = 0.5 and one k-point, which can make like atoms differ, it has 83% on O6 (mostly p), and 1% on the half of the atoms that is furthest from the defect.", "bonds_and_near_distances_that_change_most_Å_from_-1_to_-2": ["O9–Ga4 2.028 → 2.198", "Ga5–O12 2.024 → 2.190", "Ga4–O6 1.976 → 1.817", "O6–Ga5 1.976 → 1.818", "Ga6–O11 2.100 → 2.007", "O6–O5 3.061 → 3.145", "Ga3–O10 2.078 → 1.997", "O6–O4 3.055 → 3.132", "O5–O4 2.861 → 2.906"], "shortest_distances_between_a_vacancy's_neighbours_Å": ["O–O 2.81 → 2.80 (3.04 in the perfect crystal)", "O–O 2.86 → 2.91 (3.04 in the perfect crystal)", "O–O 2.96 → 2.96 (2.96 in the perfect crystal)", "O–O 2.96 → 2.97 (2.96 in the perfect crystal)", "O–O 2.99 → 2.98 (2.95 in the perfect crystal)", "O–O 2.99 → 3.00 (2.96 in the perfect crystal)"], "columns": "atom | place at x = 0, in Å from the defect's middle | move to x = 1, in Å | moments at x = 0 and 1, in μB | Bader charges likewise", "about_those_places": "The cell is periodic, and some of these atoms lie nearer to each other, or to the defect's middle, by their images in the next cell than by these places."}, "curves_in_HSE06": {"columns": "x | Q in u½Å | the cell's energy in eV above its own minimum, of v_Ga–H_i(-1) | of v_Ga–H_i(-2). Brackets mark a point that the curve leaves out, as one charge's electrons are changing their state there or before it, and a dash one that wasn't obtained.", "points": ["-1.66 | -4.05 | 2.619 | 6.280", "-1.23 | -3.00 | 1.408 | 4.548", "-0.39 | -0.94 | 0.138 | 1.876", "0.00 | 0.00 | 0.000 | 1.009", "0.25 | 0.61 | 0.058 | 0.582", "0.50 | 1.22 | 0.233 | 0.265", "0.75 | 1.83 | 0.526 | 0.068", "1.00 | 2.44 | 0.934 | 0.000", "1.36 | 3.32 | (1.651) | 0.153", "1.71 | 4.16 | (2.297) | 0.618", "2.05 | 4.99 | – | 1.421", "2.39 | 5.82 | – | 2.626"]}, "host_crystal": {"primitive_cell_Å": ["0.0000 3.0398 0.0000", "-1.3888 0.0000 5.6410", "6.1283 -1.5199 0.0022"], "supercell_matrix": [[-2, -2, -1], [-4, 1, 0], [1, -1, -2]], "nearest_image_Å": 12.6, "means_over_directions_in_r²SCAN": {"optical_permittivity": 3.78, "static_permittivity": 11.0, "mean_longitudinal_optical_phonon_meV": 80}, "masses_of_one_band_and_valley_in_HSE06": {"electron": {"density_of_states": 0.27, "harmonic_mean": 0.27}, "hole": {"density_of_states": 3.7, "harmonic_mean": 3.6}}}, "notes_on_the_results": {"notes_with_values_in_HSE06_unless_they_name_another_method": ["This v_Ga–H_i(-2) lies 0.08 eV above the lowest that was found at that charge, and so is metastable. The level between the two charges' lowest states is at 2.14 eV from the valence band's edge."]}, "run_times": ["HSE06 relaxation and search for lower electronic states in our DFT code, 4 runs (170 atoms): 22 to 36 s each on one H100.", "HSE06 in our DFT code: both charges' relaxations, the points of both curves, and the searches for lower electronic states (170 atoms): 218 s on one H100.", "HSE06 relaxation of the perfect supercell, and band edges in the primitive cell, in our DFT code (170 atoms): 19 s on one H200.", "HSE06 electron–phonon couplings with the band edges in our DFT code (170 atoms): 184 s on one H100.", "DD-r²SCAN in our DFT code: both charges' relaxations, the points of both curves, and the searches for lower electronic states (170 atoms): 262 s on one H100.", "DD-r²SCAN relaxation of the perfect supercell, and band edges in the primitive cell, in our DFT code (170 atoms): 17 s on one H200.", "HISS in our DFT code: both charges' relaxations, the points of both curves, and the searches for lower electronic states (170 atoms): 273 s on one H100.", "HISS relaxation of the perfect supercell, and band edges in the primitive cell, in our DFT code (170 atoms): 51 s on one H200.", "r²SCAN in our DFT code: both charges' relaxations, the points of both curves, and the searches for lower electronic states (170 atoms): 1,066 s on 32 vCPUs (AMD EPYC 9755).", "r²SCAN relaxation of the perfect supercell, and band edges in the primitive cell, in our DFT code (170 atoms): 20 s on 32 vCPUs (AMD EPYC)."]}